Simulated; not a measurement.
{"property": "migration barrier, by several methods", "host": "Si2N2O", "host_structure": "orthorhombic", "defect": "interstitial H", "charge": 1, "unpaired_electrons": 0, "definition": "The highest point of the lowest path that was found on which the guest can travel without end in at least one direction, counted from the defect's lowest form (a form is a relaxed local minimum), at a fixed charge and spin. As for diffusion in equilibrium, the path needn't pass through that form, though a guest that starts there has to get out of it first. The guest may take a host atom's site while that atom stays beside it (within 3.3 Å for the lowest form, unless the path has a lower one, and about 4.7 Å on the way, or 0.3 Å more in the larger cell). It leaves out the energy to form the defect, and any trapping at others. That path is r²SCAN's, for travel along [0 0 1]. A rough first look in r²SCAN tried the charges +1 and −1. This one was taken as the lowest of those over part of the gap. It needn't be the stable one at a given Fermi level.", "in_every_method": "The structures are r²SCAN's, in fixed supercells on the host's r²SCAN lattice, and the other methods' values are at those. A method shares the doubts of those that it builds on. There is no zero-point, thermal or spin–orbit term, and the two functionals have no added dispersion term. The values are for supercells with no spin polarisation, and a state with opposite moments on two parts of the defect can be lower. A charged cell has a uniform background, and no correction, which would nearly cancel in a barrier.", "check_against_measurements": "The only measured barriers of interstitials in oxides were of H, Li and He in TiO₂, SnO₂ and In₂O₃. The methods agreed far better with each other than with those. The search can miss a lower form or path, which no later method would mend, and a measured barrier can include trapping or be along a harder direction.", "methods": [{"method": "r²SCAN", "program": "dft", "how": "Plane-wave PAW DFT, on the host's r²SCAN lattice, with the supercell fixed and all atoms free. Forms were relaxed from many starts and joined by climbing-image elastic bands, in r²SCAN at 420 eV, in 80 sites with one mean-value k-point. The search then went on from its low forms and hops in 240 sites with the Γ point. In all it took 92 relaxations and 59 bands in r²SCAN. r²SCAN's barrier is from single points on the deciding structures, at 520 eV with one mean-value k-point. Those runs were made earlier, and aren't among the times below.", "known_error": "It missed 5 measured barriers in oxides by 0.42 eV on average (at worst 1.16 too low).", "barrier_eV": 1.61}, {"method": "HSE06", "program": "dft", "how": "r²SCAN's value, plus the change from r²SCAN to HSE06 in self-consistent single points, in 80 sites at 520 eV with one mean-value k-point.", "known_error": "It missed 5 measured barriers in oxides by 0.44 eV on average (at worst 1.17 too low).", "barrier_eV": 1.59}, {"method": "RPA+ on r²SCAN's orbitals", "program": "dft", "how": "r²SCAN's value, plus the change from r²SCAN to exact exchange with random-phase correlation and a local short-range correction, evaluated once on r²SCAN's orbitals. That is for the whole cell of 80 sites at 500 eV, without the cores' correlation, at the one k-point (½, ½, 0).", "known_error": "It missed 5 measured barriers in oxides by 0.47 eV on average (at worst 1.16 too low). Another k-point moved its change by up to 0.24 eV in a test with a small gap, and by 0.03 or less in four others.", "barrier_eV": 1.75, "each_run_with_its_scf": ["7.5 minutes on 32 vCPUs, with 16 GiB", "7.8 minutes on 32 vCPUs, with 16 GiB"]}, {"method": "RPA+ on HSE06's orbitals", "program": "dft", "how": "HSE06's value, plus the change from HSE06 to exact exchange with random-phase correlation and a local short-range correction, evaluated once on HSE06's orbitals. That is for the whole cell of 80 sites at 500 eV, without the cores' correlation, at the one k-point (½, ½, 0).", "known_error": "It missed 5 measured barriers in oxides by 0.47 eV on average (at worst 1.16 too low). Other k-points moved its change by up to 0.05 eV in five hops in Si and Ge.", "barrier_eV": 1.75, "each_run_with_its_scf": ["8.2 minutes on 32 vCPUs, with 24 GiB", "9.2 minutes on 32 vCPUs, with 24 GiB"]}, {"method": "CCSD(T) embedded in RPA+", "program": "dft", "how": "The value in RPA+ on HSE06's orbitals, plus the change when coupled cluster with singles, doubles and perturbative triples replaces it for 40 electrons on and around 1 H, 2 N, 3 O and 4 Si, in the same cell and at the same k-point. It keeps about 8 to 11 virtual natural orbitals for each occupied one, with an MP2 correction for more. The rest of the crystal stays in RPA+.", "known_error": "It missed 5 measured barriers in oxides by 0.46 eV on average (at worst 1.13 too low). A larger region or more virtual orbitals moved it by up to 0.03 eV in five simple closed-shell hops.", "barrier_eV": 1.73, "each_run_with_its_scf_and_rpa": ["19.8 minutes on 32 vCPUs, with 24 GiB", "18.6 minutes on 32 vCPUs, with 24 GiB"]}], "warnings_in_those_runs": {"correlation_precision": "With these settings, the correlated method runs partly below double precision."}, "structures": {"about": "r²SCAN's places in the smaller cell, in Å, of the atoms near the change, at the minimum and then at the saddle, where like atoms are paired by nearness. The saddle needn't lie beside the minimum, so the arrows needn't show a single hop, and an atom's periodic image may be nearer to the guest than the place that is shown. A star marks CCSD(T)'s region.", "unit_cell_ang": [[8.884, 0.0, 0.0], [0.0, 5.501, 0.0], [0.0, 0.0, 4.856]], "supercell_ang": [[8.884, -5.501, 0.0], [8.884, 5.501, 0.0], [0.0, -5.501, 9.712]], "atoms": ["H* 0.00 0.00 0.00 → 0.35 -0.83 -0.06", "N* -0.90 -0.43 -0.28 → -1.00 -0.50 -0.31", "O* 0.88 -2.38 0.18 → 0.82 -1.95 0.15", "Si* -0.68 -2.12 0.47 → -0.85 -2.08 0.47", "Si* -0.69 -0.36 -2.10 → -0.71 -0.37 -2.05", "Si* -2.06 0.79 0.47 → -2.01 0.76 0.44", "O* 0.88 -0.03 -2.25 → 0.87 -0.04 -2.22", "Si* 2.47 -2.06 0.42 → 2.50 -1.98 0.41", "N* 2.79 -0.53 -0.34 → 2.86 -0.50 -0.37", "O* 0.86 -0.07 2.54 → 0.84 -0.08 2.57", "N -1.63 0.88 2.11 → -1.64 0.86 2.10", "N -1.66 2.25 -0.32 → -1.63 2.24 -0.33", "N -1.10 -1.88 2.10 → -1.13 -1.90 2.12", "Si 2.46 -0.39 -2.02 → 2.46 -0.36 -2.03", "Si -0.71 -0.37 2.87 → -0.72 -0.38 2.87", "N -1.66 -3.24 -0.33 → -1.63 -3.31 -0.34", "N -1.09 -1.88 -2.75 → -1.07 -1.90 -2.76", "O 0.85 3.12 0.16 → 0.87 3.13 0.16"]}, "run_times": ["r²SCAN single point, in the DFT code, 2 runs (81 atoms): 7 to 9 s each on 16 vCPUs (AMD EPYC).", "HSE06 single point, in the DFT code, 2 runs (81 atoms): 27 s each on 16 vCPUs (AMD EPYC).", "RPA+ single point on r²SCAN's orbitals, in the DFT code, 2 runs (81 atoms): 451 to 471 s each on 32 vCPUs (AMD EPYC).", "RPA+ single point on HSE06's orbitals, in the DFT code, 2 runs (81 atoms): 491 to 551 s each on 32 vCPUs (AMD EPYC).", "CCSD(T) within RPA+ single point on HSE06's orbitals, in the DFT code, 2 runs (81 atoms): 1,118 to 1,189 s each on 32 vCPUs (AMD EPYC)."]}